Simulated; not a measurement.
{"formula": "Zn3V2O8", "space_group": "Cmce", "property": "relaxed structure and formation energy", "method": {"name": "r²SCAN", "program": "dft", "known_error": "On oxides and halides in our tests, it missed measured formation enthalpies by 0.07 eV per atom and volumes by 1% on average. Its competing phases and elements may have used one too. Put on one zero, their energies agreed within 0.13 meV per atom in nine of ten, but about one magnetic run in fifty ended in another state."}, "notes": ["A learned potential took the relaxation's first steps, and DFT finished it. No distortion of lower symmetry was looked for, except any that an order of spins or orbitals brings, so the crystal may be unstable against one.", "The hull is built from a list of measured and predicted phases of these elements, in the same method. Most of those were relaxed by a learned potential and then loosely by DFT, which in a few left the potential's cell as it was.", "In our tests the cohesive energies of 22 transition metals missed by 0.4 eV per atom on average, and a compound carries its elements' errors in proportion.", "A label such as Zn1 counts that element's sites, in the structure's order.", "The formation energy is relative to hcp Zn, bcc V and O₂ molecules.", "In our tests on thirteen oxides of pentavalent V, the gap in r²SCAN was from 13% narrower than the measured one to 30% wider, and more often wider."], "values": {"formation_energy_eV_per_atom": -2.151, "energy_above_hull_meV_per_atom": 0, "cohesive_energy_eV_per_atom": 4.96, "band_gap_eV": 3.06, "gap_is_direct": false, "least_direct_gap_eV": 3.12, "density_g_per_cm3": 4.91, "volume_Å3_per_atom": 11.07, "magnetic_order": "none", "dimensions_of_bonding": 3, "is_polar": false, "nearest_neighbours_Å": {"V–O": 1.7, "Zn–O": 2.01}, "neighbours": {"Zn1": "6 O (2 at 2.02 and 4 at 2.14 Å) [ZnO₆ octahedron, angles 79 to 101°]", "Zn2": "6 O (2 at 2.01, 2 at 2.08 and 2 at 2.19 Å) [ZnO₆ octahedron, angles 84 to 98°]", "V": "4 O (2 at 1.70, 1 at 1.72 and 1 at 1.79 Å) [VO₄ tetrahedron]", "O1": "1 V at 1.79 Å and 3 Zn (1 at 2.02 and 2 at 2.19 Å)", "O2": "1 V at 1.72 Å and 2 Zn at 2.01 Å", "O3": "1 V at 1.70 Å and 2 Zn at 2.08 and 2.14 Å"}, "shortest_distances_of_other_pairs_Å": {"Zn–Zn": 3.0, "Zn–V": 3.35, "V–V": 3.45}, "lowest_mixture_of_other_formulas": [{"formula": "Zn2V2O7", "space_group": "C2/c", "share_of_atoms": 0.846, "formation_energy_eV_per_atom": -2.244, "structure_is_from": "the Materials Project"}, {"formula": "ZnO", "space_group": "P6_3mc", "share_of_atoms": 0.154, "formation_energy_eV_per_atom": -1.636, "structure_is_from": "the Materials Project"}], "energy_above_that_mixture_meV_per_atom": 0}, "measured": ["The measured bulk modulus is 120 GPa, with its pressure derivative fixed at 4, by high-pressure x-ray diffraction (quoted by Sánchez-Martín et al., The Journal of Physical Chemistry C, 2023).", "Measured: band gap 2.96 eV (powder, UV-vis absorption edge with integrating sphere).", "Measured: density 5000 kg/m³, or 5 g/cm³.", "Measured: density 5000 kg/m³."], "structure": {"cell": {"a": 6.052, "b": 11.54, "c": 8.243}, "sites": [["Zn", "4a", 0, 0, 0], ["Zn", "8e", 0.25, 0.1361, 0.25], ["V", "8f", 0, 0.1223, 0.6202], ["O", "8f", 0, 0.0006, 0.7547], ["O", "8f", 0, 0.2501, 0.2277], ["O", "16g", 0.2284, 0.1183, 0.5011]], "relaxed_in": "r²SCAN", "before_relaxation": {"source": "a calculated one from the Materials Project", "space_group": "Cmce", "cell": {"a": 6.18, "b": 11.759, "c": 8.381}, "sites": [["Zn", "4a", 0, 0, 0], ["Zn", "8e", 0.25, 0.1368, 0.25], ["V", "8f", 0, 0.1218, 0.6201], ["O", "8f", 0, 0.0004, 0.7558], ["O", "8f", 0, 0.2496, 0.2264], ["O", "16g", 0.2278, 0.1176, 0.5003]]}}, "notes_on_the_results": {"notes": ["Through its 6 O, each Zn shares edges with 4 Zn, and corners with 6 V. Through its 4 O, V shares corners with 9 Zn.", "Learned potentials relaxed some other structures of this formula and put them higher, and DFT didn't calculate them. The nearest is in space group C2/c, and is estimated to lie about 60 meV per atom higher.", "The relaxed crystal is itself among the listed phases, one from the Materials Project, and the Materials Project or the COD lists a sample in its space group.", "No moments survive from a start with parallel spins.", "The band gap is indirect, from the zone-boundary point k = (0, 1, 0) to a point near k = (0.25, 0.47, 0). The least direct gap lies at a point near k = (0.06, 1, 0). Here k is in the reciprocal axes of the conventional cell."]}, "run_times": {"relaxation_and_ground_state": ["r²SCAN single point (26 atoms, 45 k-points, spin-polarised): 8 s on 16 vCPUs (AMD EPYC).", "r²SCAN single point (26 atoms, 144 k-points): 30 s on 4 vCPUs (Intel Xeon Platinum 8375C).", "r²SCAN relaxation (26 atoms, 45 k-points, 7 steps): 14 s on 16 vCPUs (Intel Xeon).", "r²SCAN single point with band energies, 3 runs (26 atoms, 45 k-points): from 12 s (bands at 20 k-points) to 20 s (bands at 46 k-points) on 4 vCPUs, summing to 46 s.", "Together these used 11 vCPU-minutes."]}}